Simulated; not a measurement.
{"formula": "Sr2Fe2OSe2F2", "space_group": "I4/mmm", "property": "Bader charges", "method": {"name": "r²SCAN, with Bader's analysis of the density", "program": "our DFT code", "known_error": "In our tests on over 100 crystals, our DFT code's and VASP's mean charges of an element differed by 0.01 e in the median, and by about 0.3 e at most, in perchlorates, where our DFT code's match a calculation with all the electrons."}, "notes": ["A Bader charge is not an oxidation state: in a salt it's usually smaller, and in an alloy it also counts how the atoms share the space.", "Our own script averages the atoms' charges, and gives any maximum of the density on a bond between two like atoms of a non-metal or metalloid to those atoms.", "The remaining notes are on the crystal's structure and ground state.", "r²SCAN can choose the wrong magnetic order, or give one to a crystal that really has none.", "r²SCAN puts the magnetic metals Cr, Fe and Co too low in energy beside many of their compounds, so this crystal's energy above the hull may be too high."], "caution": "The crystal's structure or ground state is in some doubt; see the notes after the results.", "values": {"mean_charges_e": {"Sr": 1.63, "Fe": 1.14, "O": -1.35, "Se": -1.23, "F": -0.87}, "mean_basin_volumes_Å3": {"Sr": 16.9, "Fe": 10.8, "O": 12.8, "Se": 29.7, "F": 13.8}}, "structure": {"cell": {"a": 4.069, "c": 18.755}, "sites": [["Sr", "4e", 0, 0, 0.1746], ["Fe", "4c", 0, 0.5, 0], ["O", "2a", 0, 0, 0], ["Se", "4e", 0, 0, 0.4042], ["F", "4d", 0, 0.5, 0.25]], "relaxed_in": "r²SCAN", "starting_structure": "a calculated one from the Materials Project"}, "ground_state": {"method": "r²SCAN", "program": "our DFT code", "energy_above_hull_meV_per_atom": 26, "magnetic_order": "antiferromagnetic"}, "notes_on_the_results": {"notes": ["The remaining notes are on the crystal's structure and ground state.", "Without a U, the gap in r²SCAN of a compound with moments on an open d shell can be several times too narrow."]}, "run_times": {"this_property": ["Our DFT code, r²SCAN single point with Bader charges (36 atoms, 98 k-points, spin-polarised): 80 s on 16 vCPUs (AMD EPYC)."]}}